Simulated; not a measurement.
{"formula": "WMoNi2", "space_group": "Pm", "property": "plasma frequency and Fermi velocity", "method": {"name": "r²SCAN", "program": "The DFT code and BoltzTraP2 26.3.1", "known_error": "In our tests on 28 metals, its plasma frequencies missed the measured ones by 13% in the median and were mostly too high, most of all in the magnets Fe and FeSn, at 1.7 and 2.6 times the measured."}, "notes": ["BoltzTraP2 interpolated the bands from 1104 irreducible k-points. The sums over the Fermi surface are at 300 K, without spin–orbit coupling. The plasma frequency is Drude's, unscreened. All electrons are taken to have one mean free path λ, which isn't calculated. Correlations that make electrons heavier are left out."], "structure": {"cell": {"a": 2.596, "b": 4.207, "c": 4.774, "beta": 95.8}, "sites": [["W", "1a", 0, 0, 0], ["Mo", "1b", 0.1853, 0.5, 0.6691], ["Ni", "1a", 0.5992, 0, 0.4756], ["Ni", "1b", 0.5917, 0.5, 0.1939]], "relaxed_in": "r²SCAN", "starting_structure": "a calculated one from the Alexandria database"}, "values": {"plasma_frequency_eV": 5.39, "rms_fermi_velocity_1e5_m_per_s": 4.05, "resistivity_times_mean_free_path_1e-16_ohm_m2": 7.84, "lowest_plasma_frequency_eV": 3.78, "highest_plasma_frequency_eV": 7.03, "resistivity_times_mean_free_path_along_best_axis_1e-16_ohm_m2": 5.47, "resistivity_times_mean_free_path_along_worst_axis_1e-16_ohm_m2": 13.1}, "ground_state": {"method": "r²SCAN", "program": "dft", "energy_above_hull_meV_per_atom": 79, "magnetic_order": "none"}, "notes_on_the_results": {"notes": ["The plasma frequency is 7.03 eV along a, 4.86 along b and 3.78 normal to the ab plane, with a root mean square of 5.39. On their own k-mesh, these sums have 0.88 states per eV and atom at the Fermi level.", "The resistivity times λ is 5.47 × 10⁻¹⁶ Ω m² along a, 8.10 along b and 13.1 normal to the ab plane, with a harmonic mean of 7.84."]}, "run_times": {"this_property": ["r²SCAN single point with band energies, 2 runs (4 atoms, 792 k-points): 25 s (bands at 320 k-points) and 37 s (bands at 414 k-points) on 4 vCPUs (Intel Xeon).", "r²SCAN single point with band energies (4 atoms, 792 k-points, bands at 1,104 k-points): 12 s on 16 vCPUs (AMD EPYC).", "BoltzTraP2, band interpolation and Boltzmann transport, 2 runs (4 atoms, 6 bands): 8 s (414 irreducible k-points) and 12 s (1,104 irreducible k-points) on 4 vCPUs (AMD EPYC).", "Together these used 8.7 vCPU-minutes."]}}